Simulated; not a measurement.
{"material": "amorphous Al₅₆Mg₃₃Ti₁₁ oxide", "family": "amorphous high-κ oxides", "design": {"base": "Al", "second": "Ti", "second_percent": 11, "third": "Mg", "third_percent": 33, "fourth": null, "fourth_percent": 0, "nitrogen": 0}, "nominal_atomic_percent": {"Al": 23.43, "Mg": 13.81, "O": 58.16, "Ti": 4.6}, "method": "One cell of this glass, which learned potentials quenched from the melt and DFT then relaxed. One cell's values scatter about the glass's. Springs kept the hot anions from pairing. So fast a quench leaves more disorder than a real glass has, and the composition may really crystallise or unmix. VASP then calculated the cells in r²SCAN+rVV10 at one k-point, without spin. A cell counts as relaxed if no force is over 0.15 eV/Å. A learned potential proposes how the ions follow a strain or a field, and directions in which it slides are pinned. That can leave one cell's modulus a fifth too high. The moduli are Voigt's averages, an upper bound. Neighbours are counted within 1.32 times the cation's usual distance to its three nearest anions, and their means are over the cations. The mean bond length averages each kind of bond's median. The formation energy is from the elements' crystals and molecules, whose runs had their own cutoff and k-meshes, with no correction. The electrons' responses are plain r²SCAN's. The spectrum is of independent electrons on a finer mesh, with the empty bands raised by HSE06's shift. Tauc's line is fitted where α is 30,000 to 200,000 per cm, and no gap is given where it ends well below the cells' lowest transitions. The index is at 633 nm, from ε∞ in a finite field, with that spectrum's dispersion.", "check_against_measurements": {"summary": "Against measurements on dense films and bulk glasses of oxides and oxynitrides, this method's mean error, and its root-mean-square error in a change, were: density 1% low and 5% (45 cases); Young's modulus 18% low and 21% (29 cases); index 1% high and 3% (34 cases); dielectric constant κ 3% low and 37% (76 cases); Tauc gap 13% low and 23% (31 cases, and 1 with no value). Over amorphous materials of all sorts, they were 1% high and 2% for 50 bond lengths, and 1% high and 13% for 53 coordination numbers. No formation energy or thermal conductivity was compared.", "properties": {"density": {"bar": "met", "least_change_taken_as_resolved": "12%"}, "Young's modulus": {"bar": "missed, with an error in a change of 21% (23% among films), against a bar of 11% and 64% for predicting no change", "least_change_taken_as_resolved": "26%"}, "refractive index": {"bar": "missed, with an error in a change of 4.1% among films, against a bar of 3.5% and 19% for predicting no change", "least_change_taken_as_resolved": "7%"}, "dielectric constant κ": {"bar": "missed, with an error in a change of 37% (45% among films), against a bar of 15% and 90% for predicting no change", "least_change_taken_as_resolved": "57%"}, "Tauc gap": {"bar": "missed, with an error in a change of 23%, against a bar of 9% and 39% for predicting no change", "least_change_taken_as_resolved": "26%"}, "mean bond length": {"bar": "missed, with an error in a change of 2.7% among films, against a bar of 2% and 22% for predicting no change", "least_change_taken_as_resolved": "4%"}, "mean coordination number": {"bar": "missed, with an error in a change of 13% (15% among films), against a bar of 10% and 69% for predicting no change", "least_change_taken_as_resolved": "17%"}}}, "atoms_in_the_cell": {"Al": 24, "Mg": 14, "O": 58, "Ti": 4}, "density_g_per_cm3": 3.142, "youngs_modulus_gpa": 136.809, "mean_coordination": 4.595, "mean_bond_length_angstrom": 1.891, "formation_energy_ev_per_atom": -3.148, "bulk_modulus_gpa": 107.602, "shear_modulus_gpa": 53.105, "failures": [], "structure_from_the_learned_potential": {"cubic_cell_side_angstrom": 10.39, "positions_angstrom": {"Al": [[5.747, 0.276, 9.097], [3.656, 7.735, 8.969], [5.45, 4.91, 1.896], [4.867, 5.159, 6.974], [5.832, 2.032, 1.014], [6.45, 3.104, 8.788], [8.6, 1.021, 4.831], [7.956, 5.576, 10.387], [1.083, 1.414, 5.465], [0.293, 6.763, 3.887], [7.563, 8.207, 8.323], [3.88, 2.395, 3.146], [0.375, 5.223, 1.272], [2.774, 0.127, 7.651], [7.472, 6.558, 5.345], [3.133, 5.18, 10.217], [3.56, 2.352, 9.214], [2.369, 4.311, 4.801], [7.392, 9.119, 3.222], [2.073, 3.817, 7.423], [9.921, 9.054, 0.818], [4.602, 9.62, 1.6], [7.013, 3.714, 5.916], [10.36, 9.125, 8.626]], "Mg": [[8.779, 1.61, 0.133], [9.368, 4.101, 8.454], [1.913, 0.727, 1.731], [10.154, 4.827, 5.872], [3.035, 9.974, 4.263], [5.775, 7.415, 0.467], [8.665, 1.097, 7.611], [0.588, 6.479, 8.883], [10.372, 9.658, 3.389], [2.193, 7.814, 1.329], [4.989, 8.351, 6.703], [2.003, 7.713, 6.106], [9.442, 8.461, 6.05], [0.549, 2.682, 2.826]], "O": [[3.242, 8.768, 7.619], [0.683, 6.721, 2.173], [1.313, 5.692, 4.826], [2.397, 6.75, 9.733], [2.314, 0.295, 5.98], [9.718, 5.347, 10.223], [8.792, 9.467, 7.83], [4.698, 6.629, 7.974], [7.144, 3.753, 4.107], [1.888, 4.556, 0.823], [4.558, 2.193, 4.727], [3.29, 4.131, 8.804], [9.849, 4.314, 2.492], [8.586, 3.981, 6.619], [9.694, 10.372, 10.043], [9.795, 2.27, 8.885], [4.113, 8.548, 0.129], [6.674, 7.756, 4.309], [9.154, 6.357, 4.764], [7.13, 1.434, 8.877], [2.461, 3.377, 3.33], [4.267, 0.883, 8.342], [5.58, 0.355, 0.516], [0.675, 4.88, 7.714], [6.682, 0.437, 3.446], [8.65, 9.653, 4.569], [9.883, 1.05, 6.056], [6.058, 9.127, 8.342], [6.21, 5.419, 5.79], [7.51, 2.392, 1.32], [5.752, 3.568, 7.273], [10.231, 7.936, 9.929], [7.792, 7.386, 6.827], [7.197, 5.153, 1.575], [0.298, 1.828, 1.047], [2.068, 2.128, 8.075], [7.575, 4.282, 9.291], [3.334, 4.57, 6.258], [3.773, 0.696, 2.525], [7.407, 7.17, 9.798], [5.174, 2.793, 9.946], [5.965, 8.546, 2.114], [1.266, 3.185, 5.719], [2.62, 1.589, 0.105], [5.051, 3.181, 2.112], [0.752, 8.326, 4.602], [3.835, 7.445, 5.267], [3.514, 8.564, 2.767], [4.729, 5.823, 3.194], [0.487, 7.87, 7.382], [1.209, 0.897, 3.713], [9.137, 2.092, 3.558], [1.063, 9.4, 1.632], [8.803, 9.015, 2.131], [1.367, 10.209, 8.711], [7.258, 1.625, 5.91], [4.894, 9.812, 5.325], [4.701, 5.679, 0.503]], "Ti": [[4.812, 7.493, 3.758], [5.774, 0.905, 4.936], [0.872, 1.415, 9.662], [8.172, 3.492, 2.722]]}}, "structure_relaxed_by_dft": {"cubic_cell_side_angstrom": 10.365, "positions_angstrom": {"Al": [[5.737, 0.264, 9.074], [3.646, 7.718, 8.944], [5.436, 4.889, 1.904], [4.856, 5.145, 6.96], [5.816, 2.017, 1.026], [6.432, 3.092, 8.774], [8.575, 1.026, 4.823], [7.941, 5.561, 10.365], [1.086, 1.411, 5.448], [0.297, 6.755, 3.872], [7.55, 8.181, 8.303], [3.867, 2.386, 3.145], [0.377, 5.212, 1.267], [2.766, 0.138, 7.627], [7.461, 6.537, 5.333], [3.128, 5.16, 10.19], [3.557, 2.343, 9.187], [2.376, 4.314, 4.779], [7.368, 9.099, 3.226], [2.071, 3.803, 7.395], [9.894, 9.023, 0.822], [4.584, 9.594, 1.589], [6.988, 3.704, 5.9], [10.334, 9.099, 8.609]], "Mg": [[8.753, 1.599, 0.132], [9.348, 4.095, 8.423], [1.902, 0.738, 1.723], [10.137, 4.815, 5.849], [3.025, 9.924, 4.249], [5.764, 7.39, 0.481], [8.647, 1.095, 7.59], [0.592, 6.46, 8.854], [10.343, 9.643, 3.379], [2.191, 7.798, 1.319], [4.968, 8.335, 6.682], [1.992, 7.695, 6.096], [9.424, 8.452, 6.036], [0.538, 2.684, 2.825]], "O": [[3.23, 8.753, 7.599], [0.689, 6.711, 2.16], [1.317, 5.691, 4.817], [2.392, 6.727, 9.702], [2.314, 0.285, 5.952], [9.7, 5.33, 10.192], [8.771, 9.449, 7.813], [4.683, 6.616, 7.951], [7.104, 3.731, 4.095], [1.884, 4.535, 0.817], [4.54, 2.198, 4.728], [3.282, 4.114, 8.777], [9.828, 4.313, 2.49], [8.566, 3.986, 6.593], [9.682, 10.343, 10.02], [9.767, 2.267, 8.859], [4.099, 8.527, 0.128], [6.655, 7.744, 4.313], [9.132, 6.338, 4.731], [7.116, 1.426, 8.859], [2.45, 3.369, 3.314], [4.263, 0.879, 8.318], [5.574, 0.343, 0.513], [0.678, 4.866, 7.691], [6.662, 0.445, 3.451], [8.623, 9.634, 4.566], [9.866, 1.041, 6.043], [6.045, 9.099, 8.305], [6.191, 5.41, 5.775], [7.495, 2.389, 1.319], [5.734, 3.554, 7.259], [10.219, 7.908, 9.911], [7.8, 7.353, 6.814], [7.178, 5.149, 1.577], [0.284, 1.836, 1.045], [2.073, 2.109, 8.036], [7.56, 4.266, 9.272], [3.329, 4.563, 6.241], [3.766, 0.691, 2.517], [7.39, 7.152, 9.776], [5.159, 2.782, 9.934], [5.944, 8.526, 2.125], [1.268, 3.181, 5.692], [2.608, 1.577, 0.094], [5.037, 3.166, 2.116], [0.75, 8.319, 4.593], [3.811, 7.442, 5.25], [3.501, 8.535, 2.756], [4.711, 5.794, 3.201], [0.481, 7.848, 7.363], [1.205, 0.904, 3.697], [9.111, 2.096, 3.552], [1.06, 9.383, 1.63], [8.774, 8.989, 2.132], [1.356, 10.186, 8.676], [7.248, 1.633, 5.909], [4.875, 9.793, 5.314], [4.686, 5.663, 0.51]], "Ti": [[4.8, 7.472, 3.747], [5.756, 0.912, 4.941], [0.864, 1.411, 9.634], [8.149, 3.492, 2.715]]}}, "run_times": ["melt and quench on the learned potential PET-MAD-S 1.6 (with VASP's single points, to correct its pressure), 6 runs (98 to 103 atoms): 5,721 to 6,463 s each on 4 vCPUs (AMD EPYC).", "r²SCAN+rVV10 relaxation in VASP, 6 runs (98 to 103 atoms): 237 to 446 s each on 16 vCPUs (AMD EPYC, Intel Xeon).", "r²SCAN response to a field in VASP, 4 runs (100 to 103 atoms): 736 to 1,555 s each on 16 vCPUs (AMD EPYC).", "r²SCAN+rVV10 force constants in VASP, 4 runs (100 to 103 atoms): 688 to 989 s each on 16 vCPUs (AMD EPYC, Intel Xeon).", "r²SCAN+rVV10 elastic constants in VASP, 6 runs (98 to 103 atoms): 635 to 1,391 s each on 16 vCPUs (AMD EPYC, Intel Xeon).", "HSE06 levels in VASP, 4 runs (100 to 103 atoms): 96 to 158 s each on 16 vCPUs (AMD EPYC, Intel Xeon).", "r²SCAN optical spectrum in VASP, 4 runs (100 to 103 atoms): 288 to 811 s each on 16 vCPUs (AMD EPYC, Intel Xeon)."]}